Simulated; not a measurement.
{"formula": "C19H15NO2S", "space_group": "P-1", "property": "effective masses", "method": {"name": "r²SCAN+rVV10 without spin–orbit coupling or phonons, as the bare bands' conductivity masses, averaged over each edge's carriers at 300 K", "program": "The DFT code and BoltzTraP2 26.3.1"}, "notes": ["A carrier's mass is the harmonic mean over directions.", "The distance to the next band is the least at one k-point, among the states within 0.1 eV of the edge.", "A density-of-states mass gives the effective density of states at 300 K, and can lie under the conductivity mass where a band isn't parabolic.", "Values are capped at 50 mₑ. A heavier mass is only rough, and the interpolation's noise can make it far too light.", "Coordinates of k are in the reciprocal axes of the conventional cell.", "The remaining notes are on the crystal's structure and ground state.", "In a crystal of molecules, the gap in r²SCAN+rVV10 was typically 35 to 45% narrower than by G₀W₀ in our tests."], "structure": {"cell": {"a": 8.08, "b": 9.077, "c": 11.294, "alpha": 66.39, "beta": 76.45, "gamma": 84.24}, "sites": [["C", "2i", -0.0044, 0.3337, 0.435], ["C", "2i", 0.0276, 0.3717, 0.2066], ["C", "2i", 0.0714, 0.6717, 0.666], ["C", "2i", 0.1028, 0.196, 0.7584], ["C", "2i", 0.1326, 0.1972, 0.8725], ["C", "2i", 0.1619, 0.3836, 0.4091], ["C", "2i", 0.1537, 0.0625, 0.7235], ["C", "2i", 0.1948, 0.4208, 0.1789], ["C", "2i", 0.2133, 0.0655, 0.9583], ["C", "2i", 0.2413, 0.0646, 0.0768], ["C", "2i", 0.2338, 0.9335, 0.8035], ["C", "2i", 0.2595, 0.4263, 0.2811], ["C", "2i", 0.266, 0.9301, 0.9226], ["C", "2i", 0.3296, 1.0009, 0.3599], ["C", "2i", 0.317, 0.9326, 0.1588], ["C", "2i", 0.3575, 0.8941, 0.2858], ["C", "2i", 0.3481, 0.7971, 0.0051], ["C", "2i", 0.3708, 0.801, 0.1204], ["C", "2i", 0.4304, 0.7458, 0.3218], ["H", "2i", 0.0255, 0.6342, 0.8711], ["H", "2i", 0.0827, 0.7015, 0.466], ["H", "2i", 0.0378, 0.2976, 0.6961], ["H", "2i", 0.0931, 0.2995, 0.8995], ["H", "2i", 0.129, 0.0621, 0.6333], ["H", "2i", 0.2019, 0.7083, 0.6451], ["H", "2i", 0.1953, 0.0355, 0.3799], ["H", "2i", 0.2017, 0.1671, 0.1032], ["H", "2i", 0.2167, 0.3874, 0.4867], ["H", "2i", 0.2747, 0.4509, 0.0811], ["H", "2i", 0.2743, 0.8309, 0.7771], ["H", "2i", 0.3706, 0.9429, 0.4537], ["H", "2i", 0.4014, 0.1123, 0.3021], ["H", "2i", 0.3932, 0.6986, 0.9749], ["H", "2i", 0.4793, 0.6748, 0.4089], ["O", "2i", 0.4377, 0.5181, 0.8711], ["O", "2i", 0.4678, 0.5792, 0.6315], ["N", "2i", 0.4458, 0.6877, 0.2212], ["S", "2i", 0.4678, 0.4935, 0.2494]], "relaxed_in": "r²SCAN+rVV10", "starting_structure": "a measured one from the Crystallography Open Database"}, "values": {"electron_mass_mₑ": 11, "electron_masses_by_direction_mₑ": {"at 11° from [11−1]": 7.0, "at 10° from [011]": 12, "at 25° from a": 18}, "electron_density_of_states_mass_mₑ": 8.3, "effective_density_of_conduction_states_at_300_K_per_cm3": 6e+20, "conduction_bottom_at": "near k = (−0.36, 0.45, 0.24)", "distance_to_the_next_conduction_band_eV": 0.0, "hole_mass_mₑ": 4.4, "hole_masses_by_direction_mₑ": {"along a": 1.5, "at 7° from b": "over 50", "normal to the ab plane": "over 50"}, "hole_density_of_states_mass_mₑ": 7.1, "effective_density_of_valence_states_at_300_K_per_cm3": 4.8e+20, "valence_top_at": "zone-boundary point k = (0.5, 0.5, 0)", "distance_to_the_next_valence_band_eV": 0.37}, "ground_state": {"method": "r²SCAN+rVV10", "program": "dft", "energy_above_hull_meV_per_atom": 204, "magnetic_order": "none"}, "notes_on_the_results": {"notes": ["The conduction band comes within 0.02 eV of its bottom at the zone-boundary point k = (0.5, 0.5, 0) too.", "Holes, whose edge lies at the zone-boundary point k = (0.5, 0.5, 0): 1.49 mₑ along a, 100 at 7° from b and 2700 normal to the ab plane, with a harmonic mean of 4.41. Their density-of-states mass, with all bands and valleys, is 7.13 mₑ. At the edge's own wavevector, the next band lies 0.57 eV lower. Among the states within 0.1 eV of the edge, that vertical distance falls to about 0.37 eV.", "The remaining notes are on the crystal's structure and ground state.", "Its volume ends 6% smaller than in the measured structure from which it began. The calculation leaves out thermal and zero-point expansion."], "on_the_method": {"known_error": "We have no test on crystals of molecules or on bands as narrow as its electrons' and holes', whose masses depend strongly on the functional, and whose real carriers often hop as small polarons."}}, "run_times": {"this_property": ["r²SCAN+rVV10 single point with band energies, 6 runs (76 atoms, 18 k-points): from 14 s (bands at 1 k-point) to 86 s (bands at 320 k-points) on 16 vCPUs, summing to 4.4 min.", "BoltzTraP2, band interpolation and Boltzmann transport (76 atoms, 6 bands, 349 irreducible k-points): 3 s on 4 vCPUs (Intel Xeon).", "Together these used 71 vCPU-minutes."]}}